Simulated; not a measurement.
{"material": "amorphous SiO₂/largely crystalline HfO₂ with an oxide layer of 75% Ti and 25% Tb", "family": "dipole layers between amorphous silica and largely crystalline hafnia", "design": {"dopant": "Tb", "codopant": "Ti", "share": 75}, "added_cations_1e14_per_cm2": {"Tb": 1.81, "Ti": 5.44}, "method": "Learned potentials made this structure. NEP89 quenched the two films, and PET-MAD relaxed them, and then, with every mass set to 25 u, melted the middle of the stack at 5000 K, held it at 3200 K for 4.5 ps, cooled it to 1400 K in 9 ps and then to 100 K, and relaxed it. r²SCAN in our DFT code at 500 eV (PAW, Γ point, dipole correction) then relaxed it for up to 12 steps, towards 0.12 eV/Å. Atoms tagged 0 stayed where the potentials put them, and those tagged 2 moved as one body. The undoped stacks' and crystalline oxides' values were calculated beforehand in our DFT code, with the same PAW files. A threshold shift is the vacuum step of a blank, which is the same stack with a layer of HfO₂, less this stack's. The learned potential is poor for open 4f shells, so it melted Y in place of Tb, and only the DFT relaxation tells the two apart. There Tb is trivalent, with its 4f electrons held in the core, so their levels are left out of the gap.", "check_against_measurements": "This method missed its check: for six elements, differences between mean shifts were 0.32 V off, where 0.25 was allowed and predicting no change gives 0.44. That supports a large change's direction, and not its size. The other quantities are unchecked. No measured shift was compared for Tb. Measured with Ti alone, in other stacks: about +0.25 V for 1 nm of its oxide (Maeng et al., Applied Physics Letters 96, 082905, 2010).", "limits": "There is no silicon channel, gate metal or fixed charge, and the layer was put at the interface by hand. The potentials have no explicit long-range electrostatics. PET-MAD's energies favour large dipoles more than r²SCAN's do, so it probably exaggerates differences between layers. The slab's free faces can set its gap. The melt's height is fixed by an assumed volume for each oxide, which the added thickness mostly repeats.", "note": "This is one small glass. Its step scatters from glass to glass by 0.6 to 1.2 V, depending on the layer, so only the mean of many is a prediction. A state's shares are as our DFT code divides it among the atoms, and another division would give other shares.", "caution": "Some of these results are doubtful; see the notes after them.", "zero_of_the_shifts": "The blank only adds HfO₂ to HfO₂, which should shift nothing, yet its vacuum step lies 0.26 ± 0.05 V from that of the stack with no layer, for an unknown cause. So the zero of these shifts is unsure by about that much, and those from the blank were mostly more negative than the measured ones. This layer's mean shift is negative from the blank and positive from the stack with no layer, so the calculation doesn't show which way it moves a threshold.", "threshold_shift_of_all_cells_V": {"mean": -0.127, "standard_error": 0.06, "cells": 128, "mean_from_the_stack_with_no_layer": 0.138}, "r2SCAN": {"vacuum_step_hafnia_less_silica_eV": -2.59, "slab_gap_eV": 2.317, "highest_filled_state_shares": {"O": 0.94, "Si": 0.04, "Hf": 0.0, "Ti": 0.02, "Tb": 0.0}, "lowest_empty_state_shares": {"O": 0.24, "Si": 0.0, "Hf": 0.02, "Ti": 0.73, "Tb": 0.0}, "threshold_shift_V": 0.888, "largest_force_left_eV_per_angstrom": 0.135, "dopants": {"Tb": {"effective_coordination_number": 5.36, "oxygen_bond_angstrom": 2.3, "share_of_its_oxygens_on_Si": 0.42, "share_of_its_oxygens_on_Hf": 0.5}, "Ti": {"effective_coordination_number": 4.06, "oxygen_bond_angstrom": 1.854, "share_of_its_oxygens_on_Si": 0.45, "share_of_its_oxygens_on_Hf": 0.41}}, "Si_O_Si_bridges": 42, "oxygens_on_one_Si": 13, "O_O_bonds": 0}, "structure_from_the_learned_potentials": {"cell_angstrom": [10.5, 10.5, 29.0], "elements": "O O O O O Si Si Si Si O Si Si O O O O O O O O Si Si O O Si Si O O O O Si O O Si Si O O Si O O Si Si Si Si O Si O O O O O O Si Si O O O Si O O O O O Si O O O O O Si O O Hf O Hf Hf Hf Hf O O O O O O O O O O O Hf O O O O O O O O O O O O O O Hf Hf Hf O O O O O Hf Hf Hf O O O O O Hf Hf Hf Hf Hf Hf O Hf O Hf Hf O O O O O Hf Hf O O Hf O O O O Ti O O O O Ti Ti O Ti Ti Ti Tb O O O O O O O Tb O O", "tags": "01101001111001001110010101100011110000111111101110000111000000000011100122111121112121122122212112121221121221212121121212212222112211112122211211111111111111111111111", "positions_angstrom": [[1.5, 6.109, 8.621], [0.393, 1.796, 11.658], [0.086, 8.167, 12.764], [9.453, 1.032, 5.294], [0.15, 8.847, 15.295], [4.208, 8.184, 6.299], [9.647, 2.476, 6.089], [0.584, 9.313, 13.81], [0.75, 8.243, 11.269], [4.063, 9.406, 10.816], [8.063, 4.331, 9.636], [3.072, 6.487, 8.488], [7.533, 4.379, 7.99], [3.375, 3.623, 14.61], [8.498, 3.562, 5.675], [2.8, 2.696, 7.613], [1.944, 1.397, 9.74], [1.931, 4.048, 12.6], [6.278, 5.35, 13.496], [9.347, 2.106, 7.652], [7.524, 4.675, 6.404], [9.739, 7.723, 16.009], [7.769, 8.031, 7.733], [3.478, 1.667, 12.885], [6.704, 9.218, 7.762], [10.431, 6.484, 8.885], [4.508, 4.091, 12.086], [3.265, 4.152, 5.529], [8.193, 6.123, 6.019], [9.105, 8.671, 5.493], [0.595, 0.776, 10.431], [1.404, 1.513, 18.24], [9.659, 0.616, 9.682], [7.183, 1.862, 11.199], [9.963, 10.041, 5.805], [0.976, 9.902, 5.286], [5.645, 8.907, 6.577], [2.952, 1.328, 8.478], [5.924, 0.883, 10.84], [5.76, 6.795, 15.882], [6.138, 4.444, 12.098], [3.754, 7.797, 11.1], [8.55, 0.256, 13.369], [3.363, 3.314, 12.937], [9.379, 5.312, 9.171], [2.338, 2.895, 6.056], [8.217, 0.831, 11.913], [3.888, 6.778, 9.859], [6.854, 4.97, 10.699], [3.351, 7.867, 7.652], [0.69, 3.065, 5.924], [9.98, 10.101, 7.427], [4.397, 5.188, 6.167], [5.096, 10.33, 9.937], [5.987, 9.2, 9.211], [6.773, 2.947, 12.351], [5.934, 4.643, 5.964], [2.359, 10.478, 5.901], [3.961, 5.355, 7.735], [3.424, 9.337, 5.479], [2.252, 0.192, 7.533], [2.692, 1.472, 5.306], [4.458, 0.77, 8.741], [8.807, 7.499, 6.626], [10.143, 7.243, 7.489], [4.354, 6.725, 5.552], [10.373, 7.491, 10.167], [0.197, 6.42, 16.165], [7.738, 2.669, 9.902], [9.003, 0.622, 8.209], [7.481, 0.161, 7.779], [0.962, 9.796, 10.923], [3.956, 5.033, 23.285], [5.106, 3.282, 23.71], [0.382, 6.739, 18.407], [5.542, 3.383, 18.375], [2.875, 8.732, 19.636], [0.364, 10.277, 18.048], [10.355, 3.292, 23.714], [6.798, 8.311, 17.977], [9.721, 5.053, 18.215], [1.62, 3.414, 20.023], [2.663, 3.29, 23.661], [10.166, 0.121, 13.55], [5.426, 5.034, 21.896], [0.761, 3.325, 16.291], [1.605, 6.763, 20.064], [5.425, 8.535, 21.894], [10.352, 10.291, 23.709], [6.962, 1.622, 15.97], [7.91, 10.289, 23.66], [7.952, 8.539, 21.702], [5.426, 1.537, 21.891], [3.968, 10.333, 19.377], [2.661, 10.287, 23.657], [6.848, 3.359, 20.029], [1.447, 10.278, 20.053], [2.705, 1.542, 21.702], [6.897, 10.239, 20.125], [2.703, 8.541, 21.697], [7.704, 9.43, 13.753], [5.103, 10.286, 23.707], [5.1, 6.784, 23.709], [8.413, 3.249, 16.14], [5.678, 6.709, 18.145], [1.291, 10.292, 22.184], [2.967, 1.533, 19.554], [7.954, 5.038, 21.704], [10.351, 6.788, 23.71], [4.077, 7.112, 19.323], [7.909, 6.792, 23.66], [4.978, 8.894, 14.511], [6.544, 3.286, 22.184], [7.98, 1.434, 19.625], [1.294, 3.292, 22.186], [1.589, 8.578, 18.061], [3.097, 6.448, 14.585], [7.955, 1.541, 21.703], [7.056, 10.121, 16.205], [7.913, 3.289, 23.661], [3.053, 5.105, 19.583], [3.953, 8.535, 23.282], [9.204, 8.539, 23.288], [8.245, 5.046, 19.585], [6.54, 6.786, 22.185], [9.207, 5.038, 23.288], [2.659, 6.791, 23.653], [3.959, 1.535, 23.285], [5.21, 1.182, 14.976], [0.486, 3.418, 18.332], [6.542, 10.287, 22.184], [0.175, 8.541, 21.898], [1.736, 5.126, 18.072], [6.776, 6.663, 19.986], [2.168, 9.612, 13.675], [6.988, 5.074, 17.925], [9.207, 1.541, 23.289], [8.018, 8.581, 19.479], [0.177, 1.544, 21.898], [2.704, 5.036, 21.7], [1.289, 6.79, 22.181], [5.75, 3.345, 16.166], [8.279, 1.465, 14.433], [0.175, 5.04, 21.896], [2.197, 7.603, 11.476], [0.094, 3.469, 12.184], [9.342, 4.132, 11.235], [9.954, 0.936, 16.609], [9.598, 8.32, 17.554], [9.257, 10.336, 19.217], [9.846, 2.395, 15.469], [6.782, 8.736, 15.229], [3.965, 2.158, 17.659], [4.01, 2.327, 15.837], [3.62, 0.187, 14.052], [4.662, 6.971, 14.141], [7.224, 5.129, 15.517], [9.312, 6.936, 19.744], [6.854, 1.738, 17.996], [4.652, 7.293, 12.333], [2.802, 0.948, 15.426], [10.197, 3.647, 14.003], [9.337, 2.943, 19.433], [8.284, 7.324, 15.42], [1.467, 4.944, 14.915], [4.137, 3.266, 19.878], [4.421, 5.023, 18.039]]}, "structure_after_r2SCAN": {"cell_angstrom": [10.5, 10.5, 29.0], "elements": "O O O O O Si Si Si Si O Si Si O O O O O O O O Si Si O O Si Si O O O O Si O O Si Si O O Si O O Si Si Si Si O Si O O O O O O Si Si O O O Si O O O O O Si O O O O O Si O O Hf O Hf Hf Hf Hf O O O O O O O O O O O Hf O O O O O O O O O O O O O O Hf Hf Hf O O O O O Hf Hf Hf O O O O O Hf Hf Hf Hf Hf Hf O Hf O Hf Hf O O O O O Hf Hf O O Hf O O O O Ti O O O O Ti Ti O Ti Ti Ti Tb O O O O O O O Tb O O", "tags": "01101001111001001110010101100011110000111111101110000111000000000011100122111121112121122122212112121221121221212121121212212222112211112122211211111111111111111111111", "positions_angstrom": [[1.5, 6.109, 8.621], [0.466, 1.876, 11.644], [0.101, 8.266, 12.835], [9.453, 1.032, 5.294], [0.061, 9.319, 15.252], [4.208, 8.184, 6.299], [9.647, 2.476, 6.089], [0.517, 9.592, 13.718], [0.72, 8.278, 11.3], [3.961, 9.381, 10.741], [8.068, 4.298, 9.584], [3.072, 6.487, 8.488], [7.533, 4.379, 7.99], [3.198, 4.176, 14.378], [8.498, 3.562, 5.675], [2.8, 2.696, 7.613], [1.951, 1.399, 9.739], [1.857, 4.422, 12.244], [6.643, 5.342, 13.301], [9.347, 2.106, 7.652], [7.524, 4.675, 6.404], [9.574, 8.206, 15.883], [7.769, 8.031, 7.733], [3.349, 2.122, 12.729], [6.704, 9.218, 7.762], [10.433, 6.5, 8.883], [4.515, 4.49, 11.987], [3.265, 4.152, 5.529], [8.193, 6.123, 6.019], [9.105, 8.671, 5.493], [0.601, 0.806, 10.428], [1.301, 2.036, 18.024], [9.674, 0.648, 9.682], [6.994, 1.888, 11.066], [9.963, 10.041, 5.805], [0.976, 9.902, 5.286], [5.645, 8.907, 6.577], [2.952, 1.328, 8.478], [5.786, 0.808, 10.891], [5.519, 7.318, 15.674], [6.183, 4.545, 11.969], [3.692, 7.807, 11.127], [8.41, 0.532, 13.263], [3.28, 3.766, 12.725], [9.384, 5.34, 9.137], [2.338, 2.895, 6.056], [8.126, 0.968, 11.768], [3.844, 6.768, 9.907], [6.899, 5.029, 10.584], [3.351, 7.867, 7.652], [0.69, 3.065, 5.924], [9.98, 10.101, 7.427], [4.397, 5.188, 6.167], [5.036, 10.282, 9.91], [5.974, 9.181, 9.207], [6.53, 2.963, 12.188], [5.934, 4.643, 5.964], [2.359, 10.478, 5.901], [3.961, 5.355, 7.735], [3.424, 9.337, 5.479], [2.252, 0.192, 7.533], [2.692, 1.472, 5.306], [4.458, 0.77, 8.741], [8.807, 7.499, 6.626], [10.143, 7.243, 7.489], [4.354, 6.725, 5.552], [10.374, 7.493, 10.199], [-0.025, 6.87, 15.992], [7.525, 2.643, 9.756], [9.003, 0.622, 8.209], [7.481, 0.161, 7.779], [0.94, 9.827, 10.956], [3.889, 5.57, 23.062], [5.039, 3.819, 23.487], [0.284, 7.247, 18.224], [5.444, 3.908, 18.162], [2.776, 9.273, 19.409], [0.278, 10.795, 17.802], [10.289, 3.829, 23.491], [6.718, 8.785, 17.649], [9.624, 5.56, 18.05], [1.527, 3.941, 19.807], [2.597, 3.827, 23.438], [9.998, 0.27, 13.34], [5.359, 5.571, 21.673], [0.6, 3.885, 16.063], [1.519, 7.287, 19.854], [5.358, 9.072, 21.671], [10.285, 10.828, 23.486], [6.828, 2.186, 15.71], [7.843, 10.826, 23.437], [7.885, 9.076, 21.479], [5.36, 2.074, 21.668], [3.873, 10.864, 19.134], [2.594, 10.824, 23.434], [6.759, 3.881, 19.825], [1.368, 10.81, 19.836], [2.638, 2.079, 21.479], [6.819, 10.747, 19.878], [2.636, 9.078, 21.474], [7.453, 9.813, 13.739], [5.036, 10.823, 23.484], [5.034, 7.321, 23.486], [8.299, 3.756, 15.847], [5.565, 7.217, 17.984], [1.224, 10.829, 21.961], [2.872, 2.062, 19.326], [7.887, 5.575, 21.482], [10.285, 7.325, 23.487], [3.981, 7.65, 19.142], [7.842, 7.329, 23.437], [4.699, 9.562, 14.554], [6.477, 3.823, 21.961], [7.881, 1.956, 19.388], [1.227, 3.829, 21.963], [1.482, 9.083, 17.849], [2.694, 7.134, 14.726], [7.889, 2.078, 21.48], [6.889, 10.729, 16.103], [7.846, 3.826, 23.438], [2.945, 5.624, 19.368], [3.886, 9.072, 23.06], [9.137, 9.076, 23.065], [8.146, 5.56, 19.373], [6.473, 7.323, 21.962], [9.14, 5.575, 23.066], [2.592, 7.328, 23.43], [3.892, 2.072, 23.062], [5.047, 1.743, 14.789], [0.386, 3.933, 18.108], [6.475, 10.824, 21.961], [0.108, 9.078, 21.675], [1.631, 5.64, 17.862], [6.682, 7.238, 19.763], [2.073, 9.999, 13.598], [6.877, 5.592, 17.751], [9.14, 2.078, 23.066], [7.937, 9.102, 19.209], [0.11, 2.082, 21.675], [2.638, 5.573, 21.477], [1.222, 7.327, 21.958], [5.605, 3.906, 15.97], [8.217, 1.816, 14.258], [0.108, 5.577, 21.673], [2.148, 7.609, 11.552], [0.11, 3.584, 11.925], [9.236, 3.947, 10.965], [9.889, 1.436, 16.382], [9.454, 8.814, 17.425], [9.165, 10.874, 18.968], [9.743, 2.869, 15.233], [6.59, 9.26, 15.268], [3.845, 2.7, 17.456], [3.874, 2.902, 15.636], [3.463, 0.702, 13.946], [4.235, 7.739, 14.271], [7.143, 5.66, 15.298], [9.215, 7.451, 19.563], [6.785, 2.324, 17.75], [4.544, 7.484, 12.479], [2.632, 1.524, 15.27], [10.174, 3.933, 13.695], [9.25, 3.434, 19.205], [8.103, 7.85, 15.334], [1.252, 5.458, 14.619], [4.049, 3.79, 19.676], [4.322, 5.559, 17.851]]}, "notes_on_the_results": {"known_limit": "Where our DFT code holds a lanthanide's 4f shell in the core, it uses pslibrary's PAW files with an added f projector. That projector was set by agreement with VASP, so a repeat in VASP isn't wholly independent. "}, "run_times": ["melt and quench of 2 cells with the learned potential PET-MAD, 64 runs (167 atoms): 2,082 to 5,155 s each on 4 vCPUs (AMD EPYC, Intel Xeon).", "r²SCAN relaxation in our DFT code, 128 runs (167 atoms): 120 to 1,335 s each on 16 vCPUs (AMD EPYC, Intel Xeon).", "HSE06 single point in our DFT code, 4 runs (167 atoms): 457 to 1,070 s each on 16 vCPUs (AMD EPYC, Intel Xeon)."]}